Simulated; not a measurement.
{"formula": "C8H2O4Br4", "space_group": "C2/m", "property": "electric field gradients and quadrupole couplings", "method": {"name": "r²SCAN+rVV10", "program": "dft", "known_error": "In our tests on 74 crystals, 83 quadrupole couplings of various elements lay typically 10% from the measured ones, and within 25% four times in five, though small ones can be far off."}, "notes": ["The gradients are for atoms at rest. Vzz is the tensor's principal value of largest size. A coupling is the size of eQVzz/h, for the isotope's tabulated quadrupole moment Q (Stone, IAEA, INDC(NDS)-0833, 2021). A site's number counts its element's sites in the structure's order.", "Our tests had no ²H. Where water or a CH₃, NH₃ or NH₄ group turns, a measured coupling is an average, and can be far smaller.", "The remaining notes are on the crystal's structure and ground state.", "In a crystal of molecules, the gap in r²SCAN+rVV10 was typically 35 to 45% narrower than by G₀W₀ in our tests."], "caution": "Some of these results are doubtful; see the notes after them.", "structure": {"cell": {"a": 8.073, "b": 11.233, "c": 6.554, "beta": 100.17}, "sites": [["C", "4i", 0.1306, 0, 0.1692], ["C", "4i", 0.2904, 0, 0.3258], ["C", "8j", 0.0643, 0.1077, 0.0863], ["H", "4i", 0.3925, 0, 0.6076], ["O", "4i", 0.275, 0, 0.5212], ["O", "4i", 0.4237, 0, 0.2617], ["Br", "8j", 0.1464, 0.2493, 0.2198]], "relaxed_in": "r²SCAN+rVV10", "starting_structure": "a measured one from the Crystallography Open Database"}, "values": {"sites": {"C1": {"Vzz_1e21_V_per_m2": 1.3, "asymmetry": 0.4}, "C2": {"Vzz_1e21_V_per_m2": 3.65, "asymmetry": 0.65}, "C3": {"Vzz_1e21_V_per_m2": -2.32, "asymmetry": 0.84}, "H": {"Vzz_1e21_V_per_m2": 2.24, "asymmetry": 0.14, "isotope": "2H", "quadrupole_coupling_size_MHz": 0.155, "highest_NQR_line_MHz": 0.122}, "O1": {"Vzz_1e21_V_per_m2": 12.1, "asymmetry": 0.15, "isotope": "17O", "quadrupole_coupling_size_MHz": 7.5, "highest_NQR_line_MHz": 2.24}, "O2": {"Vzz_1e21_V_per_m2": -13.4, "asymmetry": 0.26, "isotope": "17O", "quadrupole_coupling_size_MHz": 8.28, "highest_NQR_line_MHz": 2.45}, "Br": {"Vzz_1e21_V_per_m2": 81.6, "asymmetry": 0.11, "Vzz_axis": "towards a neighbouring C", "isotope": "79Br", "quadrupole_coupling_size_MHz": 609, "highest_NQR_line_MHz": 305}}}, "ground_state": {"method": "r²SCAN+rVV10", "program": "dft", "energy_above_hull_meV_per_atom": 213, "magnetic_order": "none"}, "notes_on_the_results": {"notes": ["Among the atoms of Br, Vzz lies along 2 different directions.", "By Löwdin's projections, Br's p orbital along the axis of Vzz holds 1.15 electrons, and the two across it 1.93 each on average. These counts move charge from anions to cations, so they compare only between sites with like neighbours, and to about 0.03 electron. In our tests such counts followed large changes of a gradient, but not always those of about 10%.", "Where the asymmetry is near 1, Vzz's sign and axis say little.", "The remaining notes are on the crystal's structure and ground state.", "The crystal's relaxation moved far from the starting structure.", "Its cell's b ends 9% longer than in the measured structure from which it began, which is beyond the usual error."]}, "run_times": {"this_property": ["r²SCAN+rVV10 single point with electric field gradients (18 atoms, 144 k-points): 8 s on 16 vCPUs (AMD EPYC).", "r²SCAN+rVV10 single point (18 atoms, 144 k-points): 11 s on 16 vCPUs (AMD EPYC).", "Together these used 5.1 vCPU-minutes."]}}